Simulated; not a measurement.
{"material": "amorphous Zn₅₇In₁₈Ga₁₇Sn₈ oxide", "family": "amorphous oxide semiconductors", "design": {"base": "Zn", "second": "Sn", "second_percent": 8, "third": "Ga", "third_percent": 17, "fourth": "In", "fourth_percent": 18}, "nominal_atomic_percent": {"Ga": 7.54, "In": 7.98, "O": 55.65, "Sn": 3.55, "Zn": 25.28}, "method": "One cell of this glass, which learned potentials quenched from the melt and DFT then relaxed. One cell's values scatter about the glass's. Springs kept the hot anions from pairing. So fast a quench leaves more disorder than a real glass has, and the composition may really crystallise or unmix. VASP then calculated the cells in r²SCAN+rVV10 at one k-point, without spin. A cell counts as relaxed if no force is over 0.15 eV/Å. A learned potential proposes how the ions follow a strain or a field, and directions in which it slides are pinned. That can leave one cell's modulus a fifth too high. The moduli are Voigt's averages, an upper bound. Neighbours are counted within 1.32 times the cation's usual distance to its three nearest anions, and their means are over the cations. The mean bond length averages each kind of bond's median. The formation energy is from the elements' crystals and molecules, whose runs had their own cutoff and k-meshes, with no correction. The electrons' responses are plain r²SCAN's. ε∞ is from our DFT code, by perturbation theory on a 3×3×3 mesh, with the cells as VASP had relaxed them. The ions' part of κ is VASP's, with Born charges from a finite field at one k-point. The spectrum is VASP's, of independent electrons on a 3×3×3 mesh, with the empty bands raised by HSE06's shift. Tauc's line is fitted where α is 30,000 to 200,000 per cm, and no gap is given where it ends well below the cells' lowest transitions. The index is at 633 nm, from our DFT code's ε∞, with that spectrum's dispersion.", "check_against_measurements": {"summary": "Against measurements on dense films and bulk glasses of oxides and oxynitrides, this method's mean error, and its root-mean-square error in a change, were: density 1% low and 5% (45 cases); Young's modulus 18% low and 21% (29 cases); index 1% high and 3% (34 cases); dielectric constant κ 3% low and 37% (76 cases); Tauc gap 13% low and 23% (31 cases, and 1 with no value). Over amorphous materials of all sorts, they were 1% high and 2% for 50 bond lengths, and 1% high and 13% for 53 coordination numbers. No formation energy or thermal conductivity was compared. Those cases had ε∞ from VASP's finite field at one k-point, so the index and κ with our DFT code's ε∞ haven't been compared with measurements.", "properties": {"density": {"bar": "met", "least_change_taken_as_resolved": "12%"}, "Young's modulus": {"bar": "missed, with an error in a change of 21% (23% among films), against a bar of 11% and 64% for predicting no change", "least_change_taken_as_resolved": "26%"}, "refractive index": {"bar": "missed, with an error in a change of 4.1% among films, against a bar of 3.5% and 19% for predicting no change", "least_change_taken_as_resolved": "7%"}, "dielectric constant κ": {"bar": "missed, with an error in a change of 37% (45% among films), against a bar of 15% and 90% for predicting no change", "least_change_taken_as_resolved": "57%"}, "mean bond length": {"bar": "missed, with an error in a change of 2.7% among films, against a bar of 2% and 22% for predicting no change", "least_change_taken_as_resolved": "4%"}, "mean coordination number": {"bar": "missed, with an error in a change of 13% (15% among films), against a bar of 10% and 69% for predicting no change", "least_change_taken_as_resolved": "17%"}}}, "atoms_in_the_cell": {"Ga": 8, "In": 8, "O": 55, "Sn": 3, "Zn": 25}, "density_g_per_cm3": 5.909, "youngs_modulus_gpa": 92.7, "mean_coordination": 4.591, "mean_bond_length_angstrom": 2.007, "formation_energy_ev_per_atom": -1.699, "static_dielectric_constant": 14.363, "refractive_index": 2.122, "bulk_modulus_gpa": 106.22, "shear_modulus_gpa": 34.218, "electronic_dielectric_constant": 4.242, "hse06_gap_between_levels_at_gamma_ev": 2.479, "failures": [], "structure_from_the_learned_potential": {"cubic_cell_side_angstrom": 10.721, "positions_angstrom": {"Ga": [[10.075, 6.808, 7.34], [3.056, 8.657, 10.075], [9.498, 4.786, 0.012], [0.244, 3.741, 3.593], [7.234, 0.643, 3.63], [6.798, 2.276, 6.191], [4.692, 0.342, 5.071], [3.138, 0.907, 10.341]], "In": [[0.886, 0.771, 8.118], [5.163, 5.346, 5.981], [7.452, 7.327, 9.444], [4.085, 7.97, 4.644], [2.189, 7.016, 7.787], [9.359, 7.152, 2.273], [8.072, 10.105, 1.04], [10.399, 10.095, 4.185]], "O": [[0.712, 7.563, 6.344], [3.767, 10.071, 0.372], [9.226, 3.133, 7.769], [6.075, 6.273, 8.143], [1.755, 8.319, 0.69], [9.233, 8.163, 8.283], [1.007, 2.613, 7.04], [8.856, 5.834, 6.461], [6.727, 8.96, 10.564], [8.951, 0.474, 2.927], [1.682, 9.065, 8.649], [6.382, 0.444, 1.912], [2.487, 6.953, 3.729], [6.962, 4.223, 5.883], [5.972, 7.34, 5.354], [10.379, 6.209, 0.763], [3.094, 6.765, 9.736], [5.167, 1.244, 9.837], [1.99, 3.451, 4.124], [0.331, 2.519, 2.234], [6.878, 9.407, 7.775], [8.855, 8.974, 5.274], [8.476, 5.523, 9.402], [8.129, 0.996, 6.154], [2.364, 4.838, 1.367], [8.53, 3.965, 1.34], [10.39, 5.5, 3.8], [1.232, 0.658, 10.255], [3.931, 3.863, 6.881], [9.611, 0.127, 8.605], [3.055, 1.11, 8.385], [0.078, 8.252, 3.278], [6.114, 6.314, 0.427], [4.605, 4.748, 4.038], [5.637, 3.438, 1.584], [5.125, 1.391, 6.509], [7.737, 5.919, 3.23], [9.846, 9.204, 0.542], [10.685, 0.155, 6.137], [4.362, 8.964, 8.628], [2.956, 2.122, 1.025], [4.046, 1.208, 3.543], [10.677, 3.497, 10.127], [9.524, 3.185, 4.628], [4.411, 8.583, 2.628], [6.685, 2.242, 4.272], [8.195, 1.382, 0.137], [3.755, 6.889, 6.502], [0.567, 5.821, 8.377], [7.655, 8.436, 2.419], [4.214, 3.961, 9.605], [1.395, 10.503, 2.836], [6.191, 10.127, 4.514], [3.495, 9.774, 5.616], [6.658, 2.843, 8.063]], "Sn": [[8.514, 4.927, 4.743], [4.674, 2.545, 8.258], [8.665, 9.949, 7.006]], "Zn": [[1.585, 6.361, 0.424], [3.954, 3.84, 0.761], [9.848, 2.054, 6.181], [8.704, 1.932, 9.122], [0.742, 10.185, 1.005], [6.331, 1.945, 0.573], [10.512, 9.105, 9.468], [2.952, 5.121, 3.204], [3.236, 10.016, 7.478], [9.21, 2.179, 1.677], [7.244, 8.384, 4.363], [2.43, 3.26, 5.96], [4.577, 10.473, 2.153], [4.841, 5.792, 9.617], [2.13, 8.527, 2.559], [6.877, 4.957, 1.658], [5.13, 3.0, 3.445], [0.223, 3.952, 8.245], [5.897, 7.912, 1.507], [2.198, 1.584, 2.876], [1.318, 3.148, 0.634], [5.798, 10.164, 9.294], [5.558, 7.997, 7.25], [7.759, 4.573, 7.842], [0.738, 6.946, 4.591]]}}, "structure_relaxed_by_dft": {"cubic_cell_side_angstrom": 10.69, "positions_angstrom": {"Ga": [[10.037, 6.801, 7.32], [3.039, 8.631, 10.052], [9.47, 4.749, 0.008], [0.244, 3.735, 3.557], [7.234, 0.637, 3.643], [6.796, 2.265, 6.174], [4.677, 0.332, 5.061], [3.142, 0.904, 10.319]], "In": [[0.875, 0.784, 8.113], [5.163, 5.338, 5.98], [7.422, 7.29, 9.433], [4.086, 7.926, 4.618], [2.183, 7.004, 7.766], [9.338, 7.156, 2.241], [8.038, 10.086, 1.036], [10.393, 10.064, 4.191]], "O": [[0.712, 7.566, 6.332], [3.773, 10.032, 0.377], [9.202, 3.123, 7.712], [6.06, 6.245, 8.107], [1.729, 8.301, 0.687], [9.177, 8.142, 8.272], [1.03, 2.614, 7.021], [8.832, 5.82, 6.428], [6.709, 8.934, 10.526], [8.946, 0.459, 2.921], [1.659, 9.056, 8.631], [6.367, 0.452, 1.919], [2.477, 6.925, 3.723], [6.946, 4.201, 5.876], [5.967, 7.311, 5.345], [10.341, 6.189, 0.745], [3.085, 6.737, 9.708], [5.148, 1.244, 9.824], [1.989, 3.429, 4.103], [0.331, 2.496, 2.21], [6.834, 9.415, 7.741], [8.845, 8.943, 5.265], [8.446, 5.496, 9.369], [8.119, 0.974, 6.09], [2.339, 4.818, 1.361], [8.502, 3.949, 1.359], [10.351, 5.492, 3.774], [1.22, 0.677, 10.244], [3.949, 3.845, 6.858], [9.571, 0.131, 8.584], [3.044, 1.089, 8.354], [0.077, 8.229, 3.273], [6.09, 6.302, 0.416], [4.601, 4.747, 4.036], [5.619, 3.451, 1.587], [5.118, 1.383, 6.498], [7.697, 5.93, 3.231], [9.805, 9.163, 0.562], [0.005, 0.162, 6.129], [4.343, 8.934, 8.604], [2.967, 2.116, 1.036], [4.038, 1.215, 3.539], [10.646, 3.465, 10.073], [9.491, 3.167, 4.59], [4.388, 8.558, 2.618], [6.678, 2.252, 4.251], [8.163, 1.379, 0.13], [3.738, 6.865, 6.479], [0.565, 5.821, 8.371], [7.63, 8.416, 2.397], [4.178, 3.938, 9.572], [1.405, 10.473, 2.844], [6.175, 10.079, 4.506], [3.469, 9.728, 5.582], [6.663, 2.8, 8.07]], "Sn": [[8.483, 4.908, 4.717], [4.663, 2.523, 8.237], [8.63, 9.914, 6.992]], "Zn": [[1.573, 6.334, 0.397], [3.937, 3.849, 0.77], [9.847, 2.05, 6.141], [8.628, 1.928, 9.066], [0.722, 10.172, 1.02], [6.315, 1.963, 0.589], [10.469, 9.073, 9.455], [2.944, 5.102, 3.19], [3.215, 9.973, 7.442], [9.177, 2.156, 1.682], [7.242, 8.334, 4.341], [2.451, 3.248, 5.93], [4.56, 10.457, 2.155], [4.82, 5.762, 9.581], [2.112, 8.496, 2.557], [6.851, 4.962, 1.675], [5.109, 2.991, 3.439], [0.222, 3.956, 8.196], [5.863, 7.909, 1.491], [2.192, 1.591, 2.882], [1.315, 3.102, 0.608], [5.774, 10.145, 9.275], [5.542, 7.988, 7.227], [7.735, 4.556, 7.812], [0.733, 6.918, 4.587]]}}, "run_times": ["r²SCAN response to a field in our DFT code, 4 runs (97 to 104 atoms): 25 to 44 s each on one H100."]}